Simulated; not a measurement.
{"formula": "BiCdO2Cl", "space_group": "P2_1/m", "property": "relaxed structure and ground state", "method": {"name": "PBEsol", "program": "VASP 6.6.1", "in_general": "The crystal is relaxed with density functional theory in VASP, a plane-wave PAW code, using PBEsol, a GGA functional, with spin. DFT starts from a learned potential's guess (PET-MAD or PET-OMat) where that lies near the starting structure, and from the starting structure too where the guess goes far. A few collinear magnetic orders are tried wherever a moment survives, and the relaxation keeps the starting symmetry unless such an order lowers it. All this is at 0 K, for perfectly ordered crystals, without zero-point energy, spin–orbit coupling, a Hubbard U or long-range dispersion forces. VASP gives the energies, forces and stresses, and our own optimiser moves the atoms and the cell, with the stress corrected for the finite cutoff.", "caveats": ["Spin–orbit coupling, which is left out, may narrow this gap. In our tests on 266 insulators with bismuth, pooled over methods from PBE and r²SCAN to hybrids and G₀W₀, it took 0.45 eV off the gap in the median, and up to 1.7."]}, "values": {"volume_Å3_per_atom": 18.77, "density_g_per_cm3": 6.88, "formation_energy_eV_per_atom": -1.242, "band_gap_eV": 2.98, "least_direct_gap_eV": 3.14, "magnetic_order": "none"}, "structure": {"cell": {"a": 6.065, "b": 4.169, "c": 7.53, "beta": 99.57}, "sites": [["Bi", "2e", 0.1935, 0.25, 0.4013], ["Cd", "2e", 0.1554, 0.25, 0.8997], ["O", "2e", 0.954, 0.25, 0.5937], ["O", "2e", 0.9891, 0.25, 0.1443], ["Cl", "2e", 0.5348, 0.25, 0.8081]], "relaxed_in": "PBEsol", "starting_structure": "a measured one from the Crystallography Open Database", "before_relaxation": {"space_group": "P2_1/m", "cell": {"a": 6.059, "b": 4.14, "c": 7.588, "beta": 101.53}, "sites": [["Bi", "2e", 0.1899, 0.25, 0.4046], ["Cd", "2e", 0.1637, 0.25, 0.9092], ["O", "2e", 0.945, 0.25, 0.6], ["O", "2e", 0.987, 0.25, 0.136], ["Cl", "2e", 0.536, 0.25, 0.8182]]}}, "measured": ["Measured at 293 K: a = 6.059 Å, b = 4.140 Å, c = 7.588 Å and β = 101.53° (Kirik et al., Acta Crystallographica C, 2001; COD 2012362). The relaxed volume is 0.7% larger. In the measured cell, the relaxed fractional coordinates put every atom within 0.08 Å of its measured place."], "notes_on_the_results": {"notes": ["Relaxed BiCdO₂Cl: space group P2_1/m, 10 atoms in the primitive cell, 18.77 Å³ per atom, 6.88 g/cm³", "Neighbours: Bi has 4 O (1 at 2.12, 1 at 2.22 and 2 at 2.27 Å) and 2 Cl at 3.23 Å [1 more Cl at 3.40 Å]. Cd has 4 O (1 at 2.24, 2 at 2.26 and 1 at 2.42 Å) and 1 Cl at 2.51 Å [distorted CdO₄Cl square pyramid]. O1 has 3 Bi (1 at 2.22 and 2 at 2.27 Å) and 1 Cd at 2.42 Å. O2 has 1 Bi at 2.12 Å and 3 Cd (1 at 2.24 and 2 at 2.26 Å). Cl has 1 Cd at 2.51 Å and 2 Bi at 3.23 Å. The shortest Cd–Cd distance is 3.34 Å, Bi–Cd 3.52 Å and Bi–Bi 3.64 Å.", "The strongest bonds, judged by their lengths, form layers, and the shortest contact between those is Bi–Cl at 3.23 Å. The longer bonds between the layers would make it count as three-dimensional if all were about 0.1 Å shorter, so calling it layered says little about how firmly the layers hold.", "Formation energy: −1.242 eV per atom, from rhombohedral Bi (space group R-3m), hcp Cd (space group P6_3/mmc), O₂ molecules and Cl₂ molecules.", "Magnetism: no moments survive from a start with parallel spins.", "Band gap (PBEsol): 2.98 eV, indirect, from a point near k = (0.29, 0, 0.31) to the zone-boundary point k = (0, 0, 0.5). The least direct gap is 3.14 eV, at the zone-boundary point k = (0, 0, 0.5). Spin–orbit coupling, which is left out, may narrow this gap. In our tests on 266 insulators with bismuth, pooled over methods from PBE and r²SCAN to hybrids and G₀W₀, it took 0.45 eV off the gap in the median, and up to 1.7. Here k is in the reciprocal axes of the conventional cell."]}, "run_times": {"this_calculation": ["VASP, PBEsol single point (10 atoms, 32 k-points, spin-polarised, light settings): 51 s on 16 vCPUs (Intel Xeon).", "The learned potential PET-OMat, finite-difference Hessian to precondition DFT's relaxation, 2 runs (10 atoms): 10 to 12 s each on 4 vCPUs (Intel Xeon).", "VASP, PBEsol relaxation, 2 runs (10 atoms): 2.5 min (32 k-points, 5 steps) and 2.6 min (100 k-points, 3 steps) on 16 vCPUs (AMD EPYC).", "VASP, PBEsol single point with band energies (10 atoms, 48 k-points, bands at 207 k-points): 3.2 min on 16 vCPUs (AMD EPYC).", "Together these used 2.4 vCPU-hours."]}}